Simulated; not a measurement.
{"formula": "Zr2Rh2BiSb", "space_group": "Pm", "property": "relaxed structure and formation energy", "method": {"name": "r²SCAN", "program": "dft", "known_error": "On compounds other than oxides and halides in our tests, it missed measured formation enthalpies by 0.06 eV per atom and volumes by 1.6% on average. Its competing phases and elements may have used any of our builds. Put on one zero, their energies agreed within 0.13 meV per atom in nine of ten, but about one magnetic run in fifty ended in another state."}, "notes": ["A learned potential took the relaxation's first steps, and DFT finished it. No distortion of lower symmetry was looked for, except any that an order of spins or orbitals brings, so the crystal may be unstable against one.", "The values with spin–orbit coupling rest on a further run, with no atom moved. All the others leave it out. In our tests on four compounds of Pb, formation energies lay 0.12 eV per atom below measured enthalpies on average without the coupling, and 0.03 below with it.", "The hull is built from a list of measured and predicted phases of these elements, in the same method. Most of those were relaxed by a learned potential and then loosely by DFT, which in a few left the potential's cell as it was.", "In our tests the cohesive energies of 22 transition metals missed by 0.4 eV per atom on average, and a compound carries its elements' errors in proportion.", "Without spin–orbit coupling, which lowers free atoms of Tl, Pb, Bi and Po, the cohesive energy is too high.", "A label such as Zr1 counts that element's sites, in the structure's order.", "Our list of phases has no other structure of this formula, so none was compared."], "caution": "Some of these results are doubtful; see the notes after them.", "structure": {"cell": {"a": 11.001, "b": 4.489, "c": 11.008, "beta": 109.49}, "sites": [["Zr", "1a", 0, 0, 0], ["Zr", "1a", 0.2469, 0, 0.751], ["Zr", "1a", 0.4973, 0, 0.5025], ["Zr", "1a", 0.749, 0, 0.2564], ["Zr", "1b", 0.1233, 0.5, 0.3808], ["Zr", "1b", 0.374, 0.5, 0.1274], ["Zr", "1b", 0.6212, 0.5, 0.8754], ["Zr", "1b", 0.8747, 0.5, 0.6269], ["Rh", "1a", 0.002, 0, 0.7516], ["Rh", "1a", 0.2466, 0, 0.5059], ["Rh", "1a", 0.5029, 0, 0.257], ["Rh", "1a", 0.7479, 0, 0.0019], ["Rh", "1b", 0.1245, 0.5, 0.1226], ["Rh", "1b", 0.3694, 0.5, 0.8734], ["Rh", "1b", 0.6183, 0.5, 0.6232], ["Rh", "1b", 0.8742, 0.5, 0.3834], ["Bi", "1a", 0.2483, 0, 0.2532], ["Bi", "1a", 0.4979, 0, 0.0028], ["Bi", "1a", 0.7484, 0, 0.7513], ["Bi", "1b", 0.8741, 0.5, 0.1286], ["Sb", "1a", 0.9983, 0, 0.5031], ["Sb", "1b", 0.1236, 0.5, 0.8762], ["Sb", "1b", 0.3723, 0.5, 0.6271], ["Sb", "1b", 0.6235, 0.5, 0.3784]], "relaxed_in": "r²SCAN", "before_relaxation": {"source": "a calculated one from the Open Quantum Materials Database", "space_group": "Pm", "cell": {"a": 11.064, "b": 4.514, "c": 11.072, "beta": 109.48}, "sites": [["Zr", "1a", 0, 0, 0], ["Zr", "1a", 0.2466, 0, 0.7509], ["Zr", "1a", 0.4975, 0, 0.5026], ["Zr", "1a", 0.749, 0, 0.2567], ["Zr", "1b", 0.1235, 0.5, 0.3814], ["Zr", "1b", 0.3739, 0.5, 0.1274], ["Zr", "1b", 0.6209, 0.5, 0.8751], ["Zr", "1b", 0.875, 0.5, 0.6269], ["Rh", "1a", 0.0023, 0, 0.7515], ["Rh", "1a", 0.247, 0, 0.5063], ["Rh", "1a", 0.503, 0, 0.2572], ["Rh", "1a", 0.7477, 0, 0.002], ["Rh", "1b", 0.1243, 0.5, 0.1229], ["Rh", "1b", 0.3688, 0.5, 0.8731], ["Rh", "1b", 0.6186, 0.5, 0.6229], ["Rh", "1b", 0.8743, 0.5, 0.3835], ["Bi", "1a", 0.2483, 0, 0.2535], ["Bi", "1a", 0.4976, 0, 0.0027], ["Bi", "1a", 0.7487, 0, 0.7515], ["Bi", "1b", 0.8739, 0.5, 0.1288], ["Sb", "1a", 0.9983, 0, 0.5029], ["Sb", "1b", 0.1233, 0.5, 0.8764], ["Sb", "1b", 0.3726, 0.5, 0.6271], ["Sb", "1b", 0.6235, 0.5, 0.3782]]}}, "values": {"formation_energy_eV_per_atom": -0.987, "energy_above_hull_meV_per_atom": 1, "cohesive_energy_eV_per_atom": 5.5, "band_gap_eV": 1.21, "gap_is_direct": true, "least_direct_gap_eV": 1.21, "density_g_per_cm3": 9.32, "volume_Å3_per_atom": 21.35, "magnetic_order": "none", "formation_energy_with_spin_orbit_eV_per_atom": -0.961, "band_gap_with_spin_orbit_eV": 1.14, "least_direct_gap_with_spin_orbit_eV": 1.14, "dimensions_of_bonding": 3, "is_polar": true, "nearest_neighbours_Å": {"Zr–Rh": 2.68, "Rh–Sb": 2.71, "Rh–Bi": 2.75}, "neighbours": {"Zr1 and Zr6": "4 Rh at 2.73 to 2.78 Å, 2 Sb at 3.16 to 3.19 Å and 4 Bi at 3.17 to 3.20 Å", "Zr2": "4 Rh (2 at 2.70 and 2 at 2.73 Å), 5 Sb (1 at 3.15 and 4 at 3.17 Å) and 1 Bi at 3.19 Å", "Zr3 and Zr8": "4 Rh at 2.68 to 2.81 Å, 2 Bi at 3.16 to 3.18 Å and 4 Sb at 3.16 to 3.18 Å", "Zr4 and Zr5": "4 Rh at 2.71 to 2.85 Å, 3 Sb at 3.15 to 3.16 Å and 3 Bi at 3.18 to 3.21 Å", "Zr7": "4 Rh (3 at 2.76 and 1 at 2.77 Å), 1 Sb at 3.16 Å and 5 Bi (4 at 3.18 and 1 at 3.21 Å)", "Rh1, Rh2 and Rh8": "4 Zr at 2.68 to 2.77 Å, 3 Sb at 2.72 to 2.74 Å and 1 Bi at 2.79 to 2.80 Å", "Rh3, Rh6 and Rh7": "4 Zr at 2.71 to 2.81 Å, 2 Sb at 2.71 to 2.72 Å and 2 Bi at 2.78 to 2.79 Å", "Rh4": "4 Bi (1 at 2.75 and 3 at 2.76 Å) and 4 Zr (2 at 2.76, 1 at 2.78 and 1 at 2.80 Å)", "Rh5": "1 Sb at 2.71 Å, 4 Zr (1 at 2.73, 2 at 2.74 and 1 at 2.85 Å) and 3 Bi (2 at 2.77 and 1 at 2.78 Å)", "Bi1, Bi2, Bi3 and Bi4": "4 Rh at 2.75 to 2.80 Å and 6 Zr at 3.16 to 3.21 Å", "Sb1, Sb2, Sb3 and Sb4": "4 Rh at 2.71 to 2.74 Å and 6 Zr at 3.15 to 3.19 Å"}, "lowest_mixture_of_other_formulas": [{"formula": "ZrRhBi", "space_group": "F-43m", "share_of_atoms": 0.5, "formation_energy_eV_per_atom": -0.838, "structure_is_by_analogy": true}, {"formula": "ZrRhSb", "space_group": "F-43m", "share_of_atoms": 0.5, "formation_energy_eV_per_atom": -1.138, "structure_is_from": "the Materials Project"}], "energy_above_that_mixture_meV_per_atom": 1}, "notes_on_the_results": {"notes": ["The formation energy is relative to ω-Zr (lower in r²SCAN than its usual form), fcc Rh, rhombohedral Bi and rhombohedral Sb.", "No moments survive from a start with parallel spins.", "The band gap is direct, at Γ. The conduction bands are as low at the zone-boundary point k = (0, 0.5, 0), to within 0.01 eV. Here k is in the reciprocal axes of the conventional cell.", "Spin–orbit coupling narrows the gap in r²SCAN little, if at all. In our tests on such compounds of Pb, Bi or Po, that gap was typically 20 to 30% narrower than HSE06's, which may itself be too wide."]}, "run_times": {"relaxation_and_ground_state": ["The learned potential PET-MAD, first guess at the structure, which DFT may not use (24 atoms): 10 s on 4 vCPUs (Intel Xeon).", "r²SCAN single point, 2 runs (24 atoms): 16 s (24 k-points, spin-polarised) and 23 s (84 k-points) on 16 vCPUs (AMD EPYC).", "r²SCAN single point (24 atoms, 16 k-points): 23 s on 4 vCPUs (AMD EPYC).", "r²SCAN relaxation (24 atoms, 24 k-points, 5 steps): 26 s on 16 vCPUs (AMD EPYC).", "r²SCAN single point with band energies, 2 runs (24 atoms, 24 k-points): 12 s (bands at 10 k-points) and 41 s (bands at 57 k-points) on 16 vCPUs (AMD EPYC).", "r²SCAN+SOC single point with band energies (24 atoms, 16 k-points, bands at 13 k-points): 53 s on 16 vCPUs (AMD EPYC).", "Together these used 48 vCPU-minutes."]}}